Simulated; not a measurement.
{"formula": "Pd15CuBi4", "space_group": "P4/mmm", "property": "plasma frequency and Fermi velocity", "method": {"name": "r²SCAN", "program": "The DFT code and BoltzTraP2 26.3.1", "known_error": "In our tests on 28 metals, its plasma frequencies missed the measured ones by 13% in the median and were mostly too high, most of all in the magnets Fe and FeSn, at 1.7 and 2.6 times the measured."}, "notes": ["BoltzTraP2 interpolated the bands from 2760 irreducible k-points. The sums over the Fermi surface are at 300 K, without spin–orbit coupling. The plasma frequency is Drude's, unscreened. All electrons are taken to have one mean free path λ, which isn't calculated. Correlations that make electrons heavier are left out."], "structure": {"cell": {"a": 4.074, "c": 20.04}, "sites": [["Pd", "1a", 0, 0, 0], ["Pd", "2e", 0, 0.5, 0.5], ["Pd", "2g", 0, 0, 0.197], ["Pd", "2g", 0, 0, 0.399], ["Pd", "4i", 0, 0.5, 0.0892], ["Pd", "4i", 0, 0.5, 0.2955], ["Cu", "1c", 0.5, 0.5, 0], ["Bi", "2h", 0.5, 0.5, 0.1838], ["Bi", "2h", 0.5, 0.5, 0.3952]], "relaxed_in": "r²SCAN", "starting_structure": "a calculated one from the Alexandria database"}, "values": {"plasma_frequency_eV": 2.28, "rms_fermi_velocity_1e5_m_per_s": 3.36, "resistivity_times_mean_free_path_1e-16_ohm_m2": 36.4, "lowest_plasma_frequency_eV": 1.73, "highest_plasma_frequency_eV": 2.51, "resistivity_times_mean_free_path_along_best_axis_1e-16_ohm_m2": 30.2, "resistivity_times_mean_free_path_along_worst_axis_1e-16_ohm_m2": 61.2}, "ground_state": {"method": "r²SCAN", "program": "dft", "energy_above_hull_meV_per_atom": 12, "magnetic_order": "none"}, "notes_on_the_results": {"notes": ["The plasma frequency is 2.51 eV in the ab plane and 1.73 along c, with a root mean square of 2.28. On their own k-mesh, these sums have 0.29 states per eV and atom at the Fermi level.", "The resistivity times λ is 30.2 × 10⁻¹⁶ Ω m² in the ab plane and 61.2 along c, with a harmonic mean of 36.4."]}, "run_times": {"this_property": ["r²SCAN single point with band energies, 18 runs (20 atoms, 128 k-points): from 10 s (bands at 40 k-points) to 2.4 min (bands at 320 k-points) on 16 vCPUs, summing to 22 min.", "BoltzTraP2, band interpolation and Boltzmann transport, 6 runs (20 atoms): from 3 s (13 bands, 40 irreducible k-points) to 63 s (14 bands, 2,760 irreducible k-points) on 4 vCPUs (AMD EPYC), summing to 89 s.", "Together these used 6.0 vCPU-hours."]}}